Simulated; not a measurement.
{"series": "The resistance that guests add to the Σ5 (210)[001] symmetric tilt boundary of Al (fcc)", "what_changes": "the guest", "about": "These values are gathered from the members' own records, and the series may have further members that aren't given here. A pair of members is compared in the methods that have both. The methods disagree on it if two put it in opposite orders, each by more than any stated margin, and it's otherwise too close to tell if one is within that margin. Signs are counted likewise. A percentage is null where the mean size is within the margin. Agreement between methods doesn't show that they're right.", "quantities": [{"quantity": "the added specific resistance at 1.12 guests per nm², in fΩ m²", "methods_and_checks": ["Landauer transmission from plane-wave DFT, in r²SCAN, PBEsol and LAK (the meta-GGA of Lebeda, Aschebrock and Kümmel), across one flat, ordered boundary that r²SCAN relaxed from potentials' proposals. The resistance leaves out the perfect crystals' ballistic one. We found no usable measurement of what a known amount of an impurity adds to a boundary's resistance. On elemental metals' clean boundaries this method missed its lab check, as in earlier studies, since real polycrystals resisted up to several times as much. The guests are an ordered array, relaxed from the lowest site that a dilute search found."], "members": [{"member": "Cu", "note": "The clean boundary has 0.437 fΩ m² in r²SCAN. In r²SCAN and PBEsol and LAK this cell or the clean one lacks the second, refined self-consistent run, so their difference is less sure.", "r²SCAN": -0.005, "PBEsol": -0.002, "LAK": -0.005}, {"member": "H", "note": "The clean boundary has 0.437 fΩ m² in r²SCAN. In r²SCAN and PBEsol and LAK this cell or the clean one lacks the second, refined self-consistent run, so their difference is less sure.", "r²SCAN": 0.015, "PBEsol": 0.012, "LAK": 0.017}, {"member": "Mg", "note": "The clean boundary has 0.437 fΩ m² in r²SCAN. In r²SCAN and PBEsol and LAK this cell or the clean one lacks the second, refined self-consistent run, so their difference is less sure.", "r²SCAN": 0.044, "PBEsol": 0.041, "LAK": 0.046}, {"member": "Ni", "note": "The clean boundary has 0.437 fΩ m² in r²SCAN. In r²SCAN and PBEsol and LAK this cell or the clean one lacks the second, refined self-consistent run, so their difference is less sure.", "r²SCAN": 0.026, "PBEsol": 0.027, "LAK": 0.027}, {"member": "O", "note": "The clean boundary has 0.437 fΩ m² in r²SCAN. In r²SCAN and PBEsol and LAK this cell or the clean one lacks the second, refined self-consistent run, so their difference is less sure.", "r²SCAN": 0.061, "PBEsol": 0.056, "LAK": 0.065}, {"member": "Si", "note": "The clean boundary has 0.437 fΩ m² in r²SCAN. In r²SCAN and PBEsol and LAK this cell or the clean one lacks the second, refined self-consistent run, so their difference is less sure.", "r²SCAN": 0.0, "PBEsol": -0.002, "LAK": 0.001}, {"member": "Ti", "note": "The clean boundary has 0.437 fΩ m² in r²SCAN. In r²SCAN and PBEsol and LAK this cell or the clean one lacks the second, refined self-consistent run, so their difference is less sure. In the transmission's longer slab r²SCAN leaves a force of 0.15 eV/Å on a relaxed atom.", "r²SCAN": 0.093, "PBEsol": 0.088, "LAK": 0.094}], "agreement": {"margin": 0.013, "all methods": {"on_each_member's_sign": {"agree": 4, "disagree": 0, "too_close_to_tell": 3}, "on_each_pair's_order": {"agree": 19, "disagree": 0, "too_close_to_tell": 2}}, "PBEsol against r²SCAN": {"on_each_member's_sign": {"agree": 4, "disagree": 0, "too_close_to_tell": 3}, "on_each_pair's_order": {"agree": 19, "disagree": 0, "too_close_to_tell": 2}, "mean_difference": -0.002, "mean_absolute_difference_as_percent_of_the_mean_size": 9.0, "mean_absolute_difference_in_changes_between_members_as_percent_of_their_mean_size": 8.3}, "LAK against r²SCAN": {"on_each_member's_sign": {"agree": 5, "disagree": 0, "too_close_to_tell": 2}, "on_each_pair's_order": {"agree": 19, "disagree": 0, "too_close_to_tell": 2}, "mean_difference": 0.00157, "mean_absolute_difference_as_percent_of_the_mean_size": 4.5, "mean_absolute_difference_in_changes_between_members_as_percent_of_their_mean_size": 3.4}}}, {"quantity": "the added specific resistance at 2.8 guests per nm², in fΩ m²", "methods_and_checks": ["Landauer transmission from plane-wave DFT, in r²SCAN, PBEsol and LAK (the meta-GGA of Lebeda, Aschebrock and Kümmel), across one flat, ordered boundary that r²SCAN relaxed from potentials' proposals. The resistance leaves out the perfect crystals' ballistic one. We found no usable measurement of what a known amount of an impurity adds to a boundary's resistance. On elemental metals' clean boundaries this method missed its lab check, as in earlier studies, since real polycrystals resisted up to several times as much. The guests are an ordered array, relaxed from the lowest site that a dilute search found."], "members": [{"member": "Cu", "note": "The clean boundary has 0.437 fΩ m² in r²SCAN. In r²SCAN and PBEsol and LAK this cell or the clean one lacks the second, refined self-consistent run, so their difference is less sure.", "r²SCAN": -0.024, "PBEsol": -0.014, "LAK": -0.025}, {"member": "H", "note": "The clean boundary has 0.437 fΩ m² in r²SCAN. In r²SCAN and PBEsol and LAK this cell or the clean one lacks the second, refined self-consistent run, so their difference is less sure.", "r²SCAN": 0.048, "PBEsol": 0.037, "LAK": 0.053}, {"member": "Mg", "note": "The clean boundary has 0.437 fΩ m² in r²SCAN. In r²SCAN and PBEsol and LAK this cell or the clean one lacks the second, refined self-consistent run, so their difference is less sure.", "r²SCAN": 0.117, "PBEsol": 0.108, "LAK": 0.123}, {"member": "Ni", "note": "The clean boundary has 0.437 fΩ m² in r²SCAN. In r²SCAN and PBEsol and LAK this cell or the clean one lacks the second, refined self-consistent run, so their difference is less sure.", "r²SCAN": 0.04, "PBEsol": 0.047, "LAK": 0.043}, {"member": "O", "note": "The clean boundary has 0.437 fΩ m² in r²SCAN. In r²SCAN and PBEsol and LAK this cell or the clean one lacks the second, refined self-consistent run, so their difference is less sure.", "r²SCAN": 0.149, "PBEsol": 0.14, "LAK": 0.157}, {"member": "Si", "note": "The clean boundary has 0.437 fΩ m² in r²SCAN. In r²SCAN and PBEsol and LAK this cell or the clean one lacks the second, refined self-consistent run, so their difference is less sure.", "r²SCAN": -0.004, "PBEsol": -0.008, "LAK": -0.003}, {"member": "Ti", "note": "The clean boundary has 0.437 fΩ m² in r²SCAN. In r²SCAN and PBEsol and LAK this cell or the clean one lacks the second, refined self-consistent run, so their difference is less sure. In the transmission's longer slab r²SCAN leaves a force of 0.18 eV/Å on a relaxed atom.", "r²SCAN": 0.272, "PBEsol": 0.26, "LAK": 0.273}], "agreement": {"margin": 0.013, "all methods": {"on_each_member's_sign": {"agree": 6, "disagree": 0, "too_close_to_tell": 1}, "on_each_pair's_order": {"agree": 19, "disagree": 0, "too_close_to_tell": 2}}, "PBEsol against r²SCAN": {"on_each_member's_sign": {"agree": 6, "disagree": 0, "too_close_to_tell": 1}, "on_each_pair's_order": {"agree": 19, "disagree": 0, "too_close_to_tell": 2}, "mean_difference": -0.004, "mean_absolute_difference_as_percent_of_the_mean_size": 9.5, "mean_absolute_difference_in_changes_between_members_as_percent_of_their_mean_size": 8.4}, "LAK against r²SCAN": {"on_each_member's_sign": {"agree": 6, "disagree": 0, "too_close_to_tell": 1}, "on_each_pair's_order": {"agree": 20, "disagree": 0, "too_close_to_tell": 1}, "mean_difference": 0.00329, "mean_absolute_difference_as_percent_of_the_mean_size": 3.8, "mean_absolute_difference_in_changes_between_members_as_percent_of_their_mean_size": 3.2}}}, {"quantity": "the added specific resistance at 5.61 guests per nm², in fΩ m²", "methods_and_checks": ["Landauer transmission from plane-wave DFT, in r²SCAN, PBEsol and LAK (the meta-GGA of Lebeda, Aschebrock and Kümmel), across one flat, ordered boundary that r²SCAN relaxed from potentials' proposals. The resistance leaves out the perfect crystals' ballistic one. We found no usable measurement of what a known amount of an impurity adds to a boundary's resistance. On elemental metals' clean boundaries this method missed its lab check, as in earlier studies, since real polycrystals resisted up to several times as much. The guests are an ordered array, relaxed from the lowest site that a dilute search found."], "members": [{"member": "Cu", "note": "The clean boundary has 0.437 fΩ m² in r²SCAN. In r²SCAN and PBEsol and LAK this cell or the clean one lacks the second, refined self-consistent run, so their difference is less sure.", "r²SCAN": -0.023, "PBEsol": -0.011, "LAK": -0.025}, {"member": "H", "note": "The clean boundary has 0.437 fΩ m² in r²SCAN. From its start at the searched site the grains slid by 1.5 Å, and neighbours' distances changed by up to 1.3 Å. So the boundary has changed its form, and the added resistance includes that. In r²SCAN and PBEsol and LAK this cell or the clean one lacks the second, refined self-consistent run, so their difference is less sure.", "r²SCAN": 0.138, "PBEsol": 0.103, "LAK": 0.153}, {"member": "Mg", "note": "The clean boundary has 0.437 fΩ m² in r²SCAN. In r²SCAN and PBEsol and LAK this cell or the clean one lacks the second, refined self-consistent run, so their difference is less sure.", "r²SCAN": 0.263, "PBEsol": 0.245, "LAK": 0.28}, {"member": "Ni", "note": "The clean boundary has 0.437 fΩ m² in r²SCAN. In r²SCAN and PBEsol and LAK this cell or the clean one lacks the second, refined self-consistent run, so their difference is less sure.", "r²SCAN": 0.109, "PBEsol": 0.12, "LAK": 0.109}, {"member": "O", "note": "The clean boundary has 0.437 fΩ m² in r²SCAN. From its start at the searched site the grains slid by 0.8 Å, and neighbours' distances changed by up to 0.5 Å. So the boundary has changed its form, and the added resistance includes that. In r²SCAN and PBEsol and LAK this cell or the clean one lacks the second, refined self-consistent run, so their difference is less sure.", "r²SCAN": 0.306, "PBEsol": 0.311, "LAK": 0.321}, {"member": "Si", "note": "The clean boundary has 0.437 fΩ m² in r²SCAN. From its start at the searched site the grains slid by 1.5 Å, and neighbours' distances changed by up to 1.1 Å. So the boundary has changed its form, and the added resistance includes that. In r²SCAN and PBEsol and LAK this cell or the clean one lacks the second, refined self-consistent run, so their difference is less sure.", "r²SCAN": -0.009, "PBEsol": -0.017, "LAK": -0.007}, {"member": "Ti", "note": "The clean boundary has 0.437 fΩ m² in r²SCAN. From its start at the searched site the grains slid by 0.6 Å, and neighbours' distances changed by up to 0.3 Å. So the boundary has changed its form, and the added resistance includes that. In r²SCAN and PBEsol and LAK this cell or the clean one lacks the second, refined self-consistent run, so their difference is less sure. In the transmission's longer slab r²SCAN leaves a force of 0.16 eV/Å on a relaxed atom.", "r²SCAN": 0.56, "PBEsol": 0.552, "LAK": 0.538}], "agreement": {"margin": 0.013, "all methods": {"on_each_member's_sign": {"agree": 5, "disagree": 0, "too_close_to_tell": 2}, "on_each_pair's_order": {"agree": 19, "disagree": 1, "too_close_to_tell": 1}}, "PBEsol against r²SCAN": {"on_each_member's_sign": {"agree": 5, "disagree": 0, "too_close_to_tell": 2}, "on_each_pair's_order": {"agree": 19, "disagree": 1, "too_close_to_tell": 1}, "mean_difference": -0.00586, "mean_absolute_difference_as_percent_of_the_mean_size": 6.9, "mean_absolute_difference_in_changes_between_members_as_percent_of_their_mean_size": 8.4}, "LAK against r²SCAN": {"on_each_member's_sign": {"agree": 6, "disagree": 0, "too_close_to_tell": 1}, "on_each_pair's_order": {"agree": 21, "disagree": 0}, "mean_difference": 0.00357, "mean_absolute_difference_as_percent_of_the_mean_size": 5.2, "mean_absolute_difference_in_changes_between_members_as_percent_of_their_mean_size": 6.6}}}]}